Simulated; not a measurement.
{"formula": "Rb3Ac3ThSe8", "space_group": "R-3m", "property": "relaxed structure and formation energy", "method": {"name": "r²SCAN+rVV10", "program": "our DFT code", "known_error": "On compounds with a large volume per atom in our tests, it missed measured formation enthalpies by 0.06 eV per atom and volumes by 1.7% on average."}, "notes": ["A learned potential took the relaxation's first steps, and DFT finished it. No distortion of lower symmetry was looked for, except any that an order of spins or orbitals brings, so the crystal may be unstable against one.", "The values with spin–orbit coupling rest on a further run, with no atom moved. All the others leave it out. In our tests on ThN and ThTe, the coupling raised the formation energy by 0.01 eV per atom in our DFT code, but by 0.06 and 0.03 in VASP.", "The hull is built from a list of measured and predicted phases of these elements, in the same method. Most of those were relaxed by a learned potential and then loosely by DFT, which in a few left the potential's cell as it was.", "In our tests the cohesive energies of Th to Cm missed by up to 1 eV per atom.", "A label such as Se1 counts that element's sites, in the structure's order.", "The formation energy is relative to bcc Rb, fcc Ac, fcc Th and trigonal Se.", "Our list of phases has no other structure of this formula, so none was compared.", "The gap in r²SCAN+rVV10 is typically 20 to 30% too narrow, by our tests.", "With spin–orbit coupling a gap in r²SCAN+rVV10 is usually too narrow, so it needn't be nearer the real one than the gap without."], "values": {"formation_energy_eV_per_atom": -2.058, "energy_above_hull_meV_per_atom": 43, "cohesive_energy_eV_per_atom": 4.86, "band_gap_eV": 2.8, "gap_is_direct": false, "least_direct_gap_eV": 2.82, "density_g_per_cm3": 5.31, "volume_Å3_per_atom": 37.57, "magnetic_order": "none", "formation_energy_with_spin_orbit_eV_per_atom": -2.056, "band_gap_with_spin_orbit_eV": 2.67, "least_direct_gap_with_spin_orbit_eV": 2.67, "dimensions_of_bonding": 3, "is_polar": false, "nearest_neighbours_Å": {"Th–Se": 2.94, "Ac–Se": 3.1, "Rb–Se": 3.48}, "neighbours": {"Rb": "6 Se (2 at 3.48 and 4 at 3.49 Å) [RbSe₆ octahedron, angles 75 to 105°]", "Ac": "6 Se (2 at 3.10 and 4 at 3.12 Å) [AcSe₆ octahedron, angles 80 to 100°]", "Th": "6 Se at 2.94 Å [ThSe₆ octahedron, angles 87 to 93°]", "Se1": "3 Ac at 3.10 Å and 3 Rb at 3.48 Å", "Se2": "1 Th at 2.94 Å, 2 Ac at 3.12 Å and 2 Rb at 3.49 Å"}, "lowest_mixture_of_other_formulas": [{"formula": "RbAcSe2", "space_group": "R-3m", "share_of_atoms": 0.533, "formation_energy_eV_per_atom": -2.092, "structure_is_by_analogy": true}, {"formula": "Ac2ThSe5", "space_group": "Pnma", "share_of_atoms": 0.267, "formation_energy_eV_per_atom": -2.323, "structure_is_by_analogy": true}, {"formula": "Rb2ThSe3", "space_group": "C2/m", "share_of_atoms": 0.2, "formation_energy_eV_per_atom": -1.828, "structure_is_from": "Alexandria"}], "energy_above_that_mixture_meV_per_atom": 43}, "structure": {"cell": {"a": 9.035, "c": 23.917}, "sites": [["Rb", "9d", 0.5, 0, 0.5], ["Ac", "9e", 0.5, 0, 0], ["Th", "3a", 0, 0, 0], ["Se", "6c", 0, 0, 0.263], ["Se", "18h", 0.1575, 0.8425, 0.0667]], "relaxed_in": "r²SCAN+rVV10", "before_relaxation": {"source": "a calculated one from the Alexandria database", "space_group": "R-3m", "cell": {"a": 9.104, "c": 24.39}, "sites": [["Rb", "9d", 0.5, 0, 0.5], ["Ac", "9e", 0.5, 0, 0], ["Th", "3a", 0, 0, 0], ["Se", "6c", 0, 0, 0.2644], ["Se", "18h", 0.1574, 0.8426, 0.0652]]}}, "notes_on_the_results": {"notes": ["Through its 6 Se, Ac shares edges with 4 Ac and 2 Th. Through its 6 Se, Th shares edges with 6 Ac. That count leaves out Rb.", "Actinium and thorium have no stable isotopes, so this crystal is radioactive.", "No moments survive from a start with parallel spins.", "The band gap is indirect, from the zone-boundary point k = (0, 0.5, 1) to Γ. The least direct gap lies at Γ. Here k is in the reciprocal axes of the conventional cell."]}, "run_times": {"relaxation_and_ground_state": ["The learned potential PET-MAD, first guess at the structure, which DFT may not use (15 atoms): 10 s on 4 vCPUs (Intel Xeon).", "Our DFT code, r²SCAN+rVV10 single point, 2 runs (15 atoms, 16 k-points): 57 s and 2.5 min (spin-polarised) on 4 vCPUs (Intel Xeon).", "Our DFT code, r²SCAN+rVV10 relaxation (15 atoms, 16 k-points, 8 steps): 7.2 min on 4 vCPUs (Intel Xeon).", "Our DFT code, r²SCAN+rVV10 relaxation (15 atoms, 4×4×4 k-mesh, 2 steps): 58 s on 16 vCPUs (Intel Xeon).", "Our DFT code, r²SCAN+rVV10 single point with band energies, 2 runs (15 atoms, 16 k-points): 23 s (bands at 28 k-points) and 23 s (bands at 16 k-points) on 16 vCPUs (Intel Xeon).", "Our DFT code, r²SCAN+rVV10 single point with band energies (15 atoms, 16 k-points, bands at 15 k-points): 75 s on 4 vCPUs (Intel Xeon).", "Our DFT code, r²SCAN+rVV10+SOC single point with band energies, 2 runs (15 atoms, 16 k-points): 2.1 min (bands at 7 k-points) and 9.2 min (with a search for the band edges over many further k-points) on 16 vCPUs (Intel Xeon).", "Together these used 4.3 vCPU-hours."]}}